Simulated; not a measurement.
{"fragment": "Al(CH3)3", "formula": "AlC3H9", "covered_by": "O*, 18 in the cell, or 16.7 a nm²", "face": "RuAl(100)", "about": "Part of a network of reactions for the thermal atomic layer deposition of RuAl on itself. The slab was cut from the crystal at rev-vdW-DF2's lattice (a = 2.993 Å), and is 8.8 Å thick, with its lowest 57% of atoms held and Al outermost. In rev-vdW-DF2 it had the lowest surface energy of 8 endings of 5 low-index faces that aren't polar, each in its smallest cell, at chemical potentials midway between those of the film's equilibria with its two neighbouring solids. In rev-vdW-DF2's tests of this slab with Cl, CO and an adatom, a finer k-mesh than the energies' moved an energy of adsorption by up to 0.02 eV (0.9%), a wider cell (where the site was the same) by 0.02 eV (0.9%), and more held layers by 0.02 eV (1.2%), where the percentages are of those energies' mean size.", "method": "Plane-wave PAW DFT in our DFT code. rev-vdW-DF2 made the structures and vibrations, from starts that learned potentials proposed, and r²SCAN+rVV10, optB88-vdW and RPBE are single points on those structures. optB88-vdW is close kin to rev-vdW-DF2, so their agreement shows little. RPBE has no dispersion, so it binds large fragments too weakly, to the slab and to each other. A star marks what is adsorbed. Energies are electronic, with no zero-point energy unless they say so. PET-MAD ran with D3 dispersion. The slab is Al48Ru36, with its lowest 48 atoms held, in a cell of 1.07 nm² by 27.5 Å, with a dipole correction. Its k-mesh is 2×2 shifted for structures and 3×3 for energies, which are extrapolated from a Gaussian smearing of 0.2 eV. Each energy had a search for lower electronic states. rev-vdW-DF2's also tested for a magnet, and the other methods have spin only where it found one. In a bond or a structure the slab's atoms are marked (s) and the layer's (l), and z is from the slab's highest atom under the layer alone. Atoms count as bonded within 1.22 times the sum of their covalent radii plus 0.1 Å, and hollows of different stacking aren't told apart. The layer's copies are spectators, and whatever the equation names is added to them. Every structure has that same count, which stay whole on the slab but are arranged anew, and its energy is taken against the layer alone, as its own search arranged it, which needn't be the lowest way. What is added can squeeze the spectators into the rest of a small cell, which can cost more than on a wide face at this coverage. Only a metal atom that is added, bare or in a complex, may bond to spectators, and not if one of its ligands is their like. Any other bond to one counts as another species, and so as another step. Whether such a layer would form, or last at a process's temperature, isn't tested here.", "the_layer_alone_in_rev-vdW-DF2": {"copies_by_their_bonds": {"O to 2 Al and 2 Ru": 6, "O to 2 Al": 6, "O to 3 Al and 1 Ru": 6}, "copies_under_a_slab_atom": 6, "it_rebuilds_the_face": "It moves atoms of the slab by up to about 1.1 Å."}, "known_errors": ["Against 9 binding energies of H, O and small molecules on Ru, Rh and Ir, derived from measurements, the mean absolute error was 0.33 eV (29% of the mean size) in rev-vdW-DF2, 0.49 (43%) in r²SCAN+rVV10, 0.33 (29%) in optB88-vdW and 0.29 (25%) in RPBE. In rev-vdW-DF2, all of them were too strong. RPBE's error is mostly that of NH₃ and two alkanes, which it binds too weakly or not at all. In rev-vdW-DF2, 7 differences between them of over 0.2 eV (0.61 on average) were 25% off, and 100% had the right sign. So rev-vdW-DF2 missed our pass mark (0.2 eV and 25%, with differences under 50% off and 85% right in sign). Trends between faces are barely tested. No measured case had a halogen, a precursor or a large ligand, or was on Mo or a compound.", "In all 26 whole reactions that were checked against tabulated enthalpies (of metal halides, carbonyls and RuO₄), all four methods put the way from the gaseous precursor to the film too far uphill, by a mean 1.6 to 1.9 eV a molecule (47% to 57% of the mean size). Their spread doesn't show this error, and how it's shared among the steps is unknown.", "That check is of clean faces. Among spectators only two values were checked, water's binding among O on Ru and CO's barrier to burning among O on Rh (with 0.44 of a layer, against the measured 0.5), and the mean absolute error was 0.18 eV (20% of the mean size) in rev-vdW-DF2, 0.33 (37%) in r²SCAN+rVV10, 0.18 (21%) in optB88-vdW and 0.27 (30%) in RPBE. These are too few for a pass.", "A lower arrangement may exist. A fragment that is no step's reactant has seldom had such a start.", "Of 161 random states and tops on covered faces, a search twice as long from another seed found one lower by over 0.1 eV for 29 (18%), by 1.12 eV at most, and only a higher one for 25. It found one for 1 of the 2 that had none.", "In 14 random cases with no spin in the narrower cells, VASP's r²SCAN+rVV10 gave the saddles' heights over their two ends within 0.008 eV of this program's on average (1.0% of their mean size), and 0.04 eV at worst."], "search": "The learned potential PET-MAD relaxed 56 starts, and then 32 changes to the lowest. The starts brought the free molecule down onto the layer or into a hole in it, or took its poses from the clean face, so a lower form may lie behind a barrier. Some were set aside, as two spectators came within bonding distance (27 starts); one of the slab's atoms left its site (9 starts). Another learned potential relaxed the lowest again. DFT relaxed 4 of the proposed structures.", "run_times": ["a search for a fragment's layers with the learned potential PET-MAD (109 atoms): 3,048 s on 16 vCPUs (AMD EPYC).", "anneals by molecular dynamics, and relaxations with a learned potential, and not DFT (102 atoms): 70 s on one shared H100.", "relaxations with a learned potential, and not DFT, 2 runs (102 to 115 atoms): 1 s each on one shared H100.", "rev-vdW-DF2 relaxation of a slab in our DFT code, 5 runs (102 to 115 atoms): 47 to 1,762 s each on 16 vCPUs (AMD EPYC, Intel Xeon).", "rev-vdW-DF2 single point on a slab in our DFT code, with a search for lower electronic states, 6 runs (102 to 115 atoms): 36 to 845 s each on 16 vCPUs (AMD EPYC, Intel Xeon).", "a search for a fragment's poses with the learned potential PET-MAD (97 atoms): 335 s on 16 vCPUs (AMD EPYC).", "a search for a fragment's poses among spectators with the learned potential PET-MAD (115 atoms): 1,014 s on 16 vCPUs (AMD EPYC).", "r²SCAN+rVV10 single point on a slab in our DFT code, with a search for lower electronic states, 3 runs (102 to 115 atoms): 270 to 337 s each on 16 vCPUs (AMD EPYC, Intel Xeon).", "optB88-vdW single point on a slab in our DFT code, with a search for lower electronic states, 3 runs (102 to 115 atoms): 43 to 242 s each on 16 vCPUs (AMD EPYC, Intel Xeon).", "RPBE single point on a slab in our DFT code, with a search for lower electronic states, 3 runs (102 to 115 atoms): 43 to 57 s each on 16 vCPUs (AMD EPYC).", "rev-vdW-DF2 relaxation with a molecule's height held in our DFT code, with the learned potential PET-MAD choosing the steps, 2 runs (115 atoms): 265 to 410 s each on 16 vCPUs (AMD EPYC, Intel Xeon)."]}